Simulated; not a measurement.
{"formula": "Na6Mg(SO4)4", "space_group": "P2_1/c", "property": "electric field gradients and quadrupole couplings", "method": {"name": "r²SCAN", "program": "dft", "known_error": "In our tests on 74 crystals, 83 quadrupole couplings of various elements lay typically 10% from the measured ones, and within 25% four times in five, though small ones can be far off."}, "notes": ["The gradients are for atoms at rest. Vzz is the tensor's principal value of largest size. A coupling is the size of eQVzz/h, for the isotope's tabulated quadrupole moment Q (Stone, IAEA, INDC(NDS)-0833, 2021). A site's number counts its element's sites in the structure's order.", "The remaining notes are on the crystal's structure and ground state.", "The gap in r²SCAN is typically 20 to 30% too narrow, by our tests."], "caution": "Some of these results are doubtful; see the notes after them.", "values": {"sites": {"Na1": {"Vzz_1e21_V_per_m2": -1.08, "asymmetry": 0.67, "Vzz_axis": "at 19° to its shortest bond (to O)", "isotope": "23Na", "quadrupole_coupling_size_MHz": 2.71, "highest_NQR_line_MHz": 1.45}, "Na2": {"Vzz_1e21_V_per_m2": 0.56, "asymmetry": 0.51, "Vzz_axis": "at 21° to its shortest bond (to O)", "isotope": "23Na", "quadrupole_coupling_size_MHz": 1.41, "highest_NQR_line_MHz": 0.736}, "Na3": {"Vzz_1e21_V_per_m2": 0.88, "asymmetry": 0.89, "Vzz_axis": "at 83° to its shortest bond (to O)", "isotope": "23Na", "quadrupole_coupling_size_MHz": 2.22, "highest_NQR_line_MHz": 1.25}, "Mg": {"Vzz_1e21_V_per_m2": 0.87, "asymmetry": 0.69, "isotope": "25Mg", "quadrupole_coupling_size_MHz": 4.18, "highest_NQR_line_MHz": 1.16}, "S1": {"Vzz_1e21_V_per_m2": -1.38, "asymmetry": 0.78, "isotope": "33S", "quadrupole_coupling_size_MHz": 2.32, "highest_NQR_line_MHz": 1.27}, "S2": {"Vzz_1e21_V_per_m2": 1.32, "asymmetry": 0.61, "isotope": "33S", "quadrupole_coupling_size_MHz": 2.22, "highest_NQR_line_MHz": 1.18}, "O1": {"Vzz_1e21_V_per_m2": 14.0, "asymmetry": 0.07, "isotope": "17O", "quadrupole_coupling_size_MHz": 8.68, "highest_NQR_line_MHz": 2.6}, "O2": {"Vzz_1e21_V_per_m2": 14.3, "asymmetry": 0.02, "isotope": "17O", "quadrupole_coupling_size_MHz": 8.87, "highest_NQR_line_MHz": 2.66}, "O3": {"Vzz_1e21_V_per_m2": 13.6, "asymmetry": 0.07, "isotope": "17O", "quadrupole_coupling_size_MHz": 8.41, "highest_NQR_line_MHz": 2.52}, "O4": {"Vzz_1e21_V_per_m2": 13.9, "asymmetry": 0.08, "isotope": "17O", "quadrupole_coupling_size_MHz": 8.59, "highest_NQR_line_MHz": 2.57}, "O5": {"Vzz_1e21_V_per_m2": 13.5, "asymmetry": 0.07, "isotope": "17O", "quadrupole_coupling_size_MHz": 8.37, "highest_NQR_line_MHz": 2.51}, "O6": {"Vzz_1e21_V_per_m2": 13.4, "asymmetry": 0.11, "isotope": "17O", "quadrupole_coupling_size_MHz": 8.28, "highest_NQR_line_MHz": 2.48}, "O7": {"Vzz_1e21_V_per_m2": 13.0, "asymmetry": 0.04, "isotope": "17O", "quadrupole_coupling_size_MHz": 8.07, "highest_NQR_line_MHz": 2.42}, "O8": {"Vzz_1e21_V_per_m2": 13.4, "asymmetry": 0.08, "isotope": "17O", "quadrupole_coupling_size_MHz": 8.29, "highest_NQR_line_MHz": 2.48}}}, "structure": {"cell": {"a": 9.725, "b": 9.165, "c": 8.131, "beta": 113.27}, "sites": [["Na", "4e", 0.1128, 0.1354, 0.683], ["Na", "4e", 0.3129, 0.5149, 0.9652], ["Na", "4e", 0.4455, 0.6517, 0.5911], ["Mg", "2a", 0, 0, 0], ["S", "4e", 0.1411, 0.6945, 0.2225], ["S", "4e", 0.339, 0.1481, 0.1532], ["O", "4e", 0.0295, 0.685, 0.6554], ["O", "4e", 0.0988, 0.603, 0.3449], ["O", "4e", 0.135, 0.6035, 0.0697], ["O", "4e", 0.1985, 0.0953, 0.1682], ["O", "4e", 0.2918, 0.7429, 0.8159], ["O", "4e", 0.3328, 0.1911, 0.6396], ["O", "4e", 0.355, 0.0839, 0.9964], ["O", "4e", 0.4648, 0.1033, 0.3202]], "relaxed_in": "r²SCAN", "starting_structure": "a measured one from the Crystallography Open Database"}, "ground_state": {"method": "r²SCAN", "program": "dft", "energy_above_hull_meV_per_atom": 0, "magnetic_order": "none"}, "notes_on_the_results": {"notes": ["Where the asymmetry is near 1, Vzz's sign and axis say little."]}, "run_times": {"this_property": ["r²SCAN single point with electric field gradients (54 atoms, 60 k-points): 21 s on 16 vCPUs (AMD EPYC)."]}}